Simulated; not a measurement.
{"series": "As in place of Ga at the dislocations of GaAs", "what_changes": "the dislocation", "about": "These values are gathered from the members' own records, and the series may have further members that aren't given here. A pair of members is compared in the methods that have both. The methods disagree on it if two put it in opposite orders, each by more than any stated margin, and it's otherwise too close to tell if one is within that margin. Signs are counted likewise. A percentage is null where the mean size is within the margin. Agreement between methods doesn't show that they're right.", "quantities": [{"quantity": "the binding energy at the best place found, with the Fermi level at mid-gap unless a note says otherwise, in eV (positive for attraction)", "methods_and_checks": ["Plane-wave PAW DFT, on periodic arrays of dislocations 1 to 4 nm apart. r²SCAN relaxed the structures, and the other methods are single points. This kind of calculation missed its small check against measurements. In Si, r²SCAN binds neutral O 44% and neutral B 90% more strongly than measured, and neutral Au 53% more weakly, though measurements average over sites. A weaker check of sites, mostly against images of nitride alloys, passed with 9 of 10: in eight cases in GaN, AlN and diamond (four from one experiment) r²SCAN puts the solute on the observed side of the core, as its size alone would, and in GaN it picks the dislocation that gathers more Al, but not the one that gathers more Mg. Binding energies in other hosts, and the charge levels, are unchecked."], "members": [{"member": "30° Shockley partial (As core)", "note": "Its charge is 0 at the core and +1 in the perfect crystal.", "HSE06": 0.85, "dielectric-dependent r²SCAN hybrid": 0.86}, {"member": "30° Shockley partial (Ga core)", "note": "Its charge is +2 at the core and +1 in the perfect crystal. Its record lists doubts.", "r²SCAN": 1.38, "HSE06": 1.51, "dielectric-dependent r²SCAN hybrid": 1.44}, {"member": "90° Shockley partial (As core; double period)", "note": "Its charge is −2 at the core and +1 in the perfect crystal. Its record lists doubts."}, {"member": "90° Shockley partial (Ga core; double period)", "note": "Its charge is +2 at the core and +1 in the perfect crystal. Its record lists doubts.", "r²SCAN": 1.57, "HSE06": 1.7, "dielectric-dependent r²SCAN hybrid": 1.64}, {"member": "Frank partial of vacancy type (As core)", "note": "Its charge is 0 at the core and +1 in the perfect crystal. Its Fermi level is 58% of the way up the gap. Its record lists doubts.", "r²SCAN": 1.52, "HSE06": 1.57, "dielectric-dependent r²SCAN hybrid": 1.6}, {"member": "Frank partial of vacancy type (Ga core)", "note": "Its charge is 0 at the core and +1 in the perfect crystal.", "r²SCAN": 1.89, "HSE06": 1.94, "dielectric-dependent r²SCAN hybrid": 2.01}, {"member": "Lomer edge dislocation (As core)", "note": "Its charge is 0 at the core and +1 in the perfect crystal. Its Fermi level is 47% of the way up the gap. In r²SCAN the clean cell would itself take up charge at that Fermi level, so the neutral line isn't the true reference there. Its record lists other doubts.", "r²SCAN": 0.9}, {"member": "Lomer edge dislocation (Ga core)", "note": "Its charge is +2 at the core and +1 in the perfect crystal. Its Fermi level is 47% of the way up the gap. In r²SCAN the clean cell would itself take up charge at that Fermi level, so the neutral line isn't the true reference there. Its record lists other doubts.", "r²SCAN": 1.86, "HSE06": 2.04, "dielectric-dependent r²SCAN hybrid": 1.96}, {"member": "perfect screw dislocation (glide set)", "note": "Its charge is 0 at the core and +1 in the perfect crystal.", "r²SCAN": 1.32, "HSE06": 1.35, "dielectric-dependent r²SCAN hybrid": 1.35}, {"member": "perfect 60° dislocation (As core)", "note": "Its charge is +2 at the core and +1 in the perfect crystal. Its record lists doubts.", "r²SCAN": 1.0, "HSE06": 1.14, "dielectric-dependent r²SCAN hybrid": 1.03}, {"member": "perfect 60° dislocation (Ga core)", "note": "Its charge is 0 at the core and +1 in the perfect crystal.", "r²SCAN": 2.31, "HSE06": 2.39, "dielectric-dependent r²SCAN hybrid": 2.4}]}]}